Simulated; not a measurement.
{"formula": "Mg6Zn5Sn", "space_group": "Immm", "property": "plasma frequency and Fermi velocity", "method": {"name": "r²SCAN", "program": "The DFT code and BoltzTraP2 26.3.1", "known_error": "In our tests on 28 metals, its plasma frequencies missed the measured ones by 13% in the median and were mostly too high, most of all in the magnets Fe and FeSn, at 1.7 and 2.6 times the measured."}, "notes": ["BoltzTraP2 interpolated the bands from 2985 irreducible k-points. The sums over the Fermi surface are at 300 K, without spin–orbit coupling. The plasma frequency is Drude's, unscreened. All electrons are taken to have one mean free path λ, which isn't calculated. Correlations that make electrons heavier are left out."], "values": {"plasma_frequency_eV": 7.88, "rms_fermi_velocity_1e5_m_per_s": 11.5, "resistivity_times_mean_free_path_1e-16_ohm_m2": 9.6, "lowest_plasma_frequency_eV": 7.42, "highest_plasma_frequency_eV": 8.25, "resistivity_times_mean_free_path_along_best_axis_1e-16_ohm_m2": 8.83, "resistivity_times_mean_free_path_along_worst_axis_1e-16_ohm_m2": 10.9}, "structure": {"cell": {"a": 4.215, "b": 8.164, "c": 12.838}, "sites": [["Mg", "4g", 0, 0.2275, 0], ["Mg", "8l", 0, 0.2608, 0.3313], ["Zn", "2b", 0, 0.5, 0.5], ["Zn", "4i", 0, 0, 0.1733], ["Zn", "4j", 0.5, 0, 0.3307], ["Sn", "2c", 0.5, 0.5, 0]], "relaxed_in": "r²SCAN", "starting_structure": "a calculated one from the Alexandria database"}, "ground_state": {"method": "r²SCAN", "program": "dft", "energy_above_hull_meV_per_atom": 118, "magnetic_order": "none"}, "notes_on_the_results": {"notes": ["The plasma frequency is 8.25 eV along b, 7.94 along a and 7.42 along c, with a root mean square of 7.88. On their own k-mesh, these sums have 0.33 states per eV and atom at the Fermi level.", "The resistivity times λ is 8.83 × 10⁻¹⁶ Ω m² along b, 9.31 along a and 10.9 along c, with a harmonic mean of 9.60."]}, "run_times": {"this_property": ["r²SCAN single point with band energies, 11 runs (12 atoms, 225 k-points): from 7 s (bands at 64 k-points) to 34 s (bands at 995 k-points) on 16 vCPUs, summing to 4.1 min.", "BoltzTraP2, band interpolation and Boltzmann transport, 5 runs (12 atoms, 9 bands): from 12 s (64 irreducible k-points) to 63 s (2,985 irreducible k-points) on 4 vCPUs (AMD EPYC), summing to 2.1 min.", "Together these used 74 vCPU-minutes."]}}